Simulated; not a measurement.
{"formula": "Ag2CdSiS4", "space_group": "Pmn2_1", "property": "barrier to an ion's migration", "of": {"ion": "Ag", "charge": 1, "mechanism": "vacancy", "path": "the easiest that leads in all three directions"}, "method": {"name": "r²SCAN in a supercell, on paths from nudged elastic bands in the learned potential PET-MAD", "program": "The DFT code, with UPET 0.3.1 and ASE 3.30 for the paths"}, "notes": ["The barrier is the least energy, above the lowest form of one isolated vacancy, at which the hops that were found join into one network in three directions. The energy to make the vacancy, its binding to other defects, and zero-point motion are left out.", "The supercell has 64 atoms and repeats every 12.3 Å, with the crystal's lattice held. The vacancy is made by removing Ag⁺, against a uniform background charge, so no polaron goes with it.", "The potential's own values, the neighbours at the saddle and the size corrections come from structures that the learned potential PET-MAD relaxed and DFT didn't. The potential was trained on r²SCAN, and has no notion of charge.", "Each energy has its own size correction, for the strain between the defect and its periodic copies, which the potential finds in a cell of 256 atoms.", "Fixed settings of the search for hops, unless a run says otherwise: BFGS relaxes the defect's forms to 0.015 eV/Å or for 150 steps, whichever comes first. A band starts with 5 to 9 images between its ends, and has springs of 1 eV/Å² and the improved tangent. FIRE moves it to 0.3 eV/Å or for 25 steps, and then, with its top image climbing and looser limits for the others, to 0.04 eV/Å or for 80 steps. A band that passes a resting place is split there. A top image that hasn't settled is then moved on its own, by BFGS. A hop is given up if its ends relax to other places, if over 0.12 eV/Å is left on its top image, or if an atom jumps over 2.2 Å between images. In a larger cell BFGS relaxes each form and saddle to 0.01 eV/Å or for 110 steps, with a saddle kept from moving along its band. Any band still running 120 minutes into the search is stopped, and so is any relaxation at 180 minutes.", "Fixed settings of DFT's correction of a hop: it takes up to 10 quasi-Newton steps, which start from the potential's force constants and move no atom over 0.2 Å. They end once the next is predicted to change the energy by under 0.02 eV, or 0.06 after the last that is allowed, and that change is added. A saddle whose first forces reach 0.15 eV/Å (rms) is also tested by a step off it, if any step is left.", "The remaining notes are on the crystal's structure and ground state.", "r²SCAN puts Cu's and Ag's filled d levels too high, so such a compound's gap is typically 0.6 to 1.1 eV too narrow, and can close."], "caution": "Some of these results are doubtful; see the notes after them.", "structure": {"cell": {"a": 7.649, "b": 7.043, "c": 6.607}, "sites": [["Ag", "4b", 0.2397, 0.1732, 0], ["Cd", "2a", 0, 0.3631, 0.4813], ["Si", "2a", 0, 0.6766, 0.9833], ["S", "2a", 0, 0.3945, 0.8677], ["S", "2a", 0, 0.6814, 0.3056], ["S", "4b", 0.2263, 0.828, 0.8799]], "relaxed_in": "r²SCAN", "starting_structure": "a calculated one from the Materials Cloud three-dimensional crystals database, as copied in the data set Massive Atomic Diversity"}, "values": {"barrier_in_all_three_directions_eV": 1.21, "hops_calculated_in_DFT": [{"between": "two Ag sites", "length_Å": 5.67, "saddle_above_the_lowest_form_eV": 1.21}], "neighbours_of_the_moving_ion": {"at_the_limiting_saddle": "3 S at 2.46 to 2.66 Å and 2 Cd at 2.82 to 2.90 Å", "nearest_other_atom_there": "Si at 2.82 Å", "nearest_S_there_had_they_not_moved": "2.20 to 2.75 Å", "nearest_S_when_it_is_on_its_lattice_site": "4 at 2.52 to 2.58 Å"}, "size_correction_in_the_barrier_eV": -0.04, "by_the_learned_potential_alone": {"barrier_in_all_three_directions_eV": 1.17, "energies_along_the_limiting_hop_without_size_correction_eV": [0.01, 0.15, 0.45, 0.74, 1.07, 1.21, 1.05, 0.79, 0.48, 0.18, 0.0], "limiting_hop_bows_by_Å": 0.3}}, "ground_state": {"method": "r²SCAN", "program": "dft", "energy_above_hull_meV_per_atom": 0, "magnetic_order": "none"}, "notes_on_the_results": {"notes": ["For the vacancy and the saddle, DFT's energy is that of a structure which the potential relaxed and DFT didn't, since DFT's forces on it were already small. The path also needs 2 other kinds of hop, with lower saddles, which this calculation left to the potential.", "On the potential's vacancy and saddle, r²SCAN found forces of 0.04 eV/Å (rms), so small that the energy to be gained by relaxing was only estimated.", "The easiest path, which crosses the crystal along a, takes 0.49 eV, by a calculation that rests partly on structures which only the potential relaxed.", "In the supercell the potential has 0.53 eV for the saddle that limits its own easiest path, and on the same structures, with no atom moved, a second potential, PET-OMat, has 0.56 eV.", "The search follows a limited number of forms and hops, and can miss a lower path. Of 6 candidate hops, all were followed to a saddle."]}, "run_times": {"this_property": ["The learned potential PET-MAD, relaxations and nudged elastic bands for a vacancy's hops (63 atoms, at least 6 paths, minima and saddles relaxed again with 255 atoms): 3.1 min on 16 vCPUs (AMD EPYC).", "The learned potential PET-MAD, finite-difference Hessian to precondition DFT's steps, 2 runs (63 atoms): 34 to 36 s each on 4 vCPUs (Intel Xeon).", "r²SCAN single point, 2 runs (63 atoms, 1 k-point, charged cell): 32 to 34 s each on 4 vCPUs (AMD EPYC).", "Together these used 58 vCPU-minutes."]}}